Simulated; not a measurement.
{"formula": "SnGe2Br6", "space_group": "P-3m1", "property": "spin–orbit splittings at the band edges", "method": {"name": "r²SCAN with spin–orbit coupling", "program": "dft", "known_error": "In our tests on 11 semiconductors with no atom heavier than tellurium, r²SCAN's split-off energies were typically 5% under the measured ones (in Carrier and Wei, arXiv:cond-mat/0403409), while its gaps are usually too narrow, and its spin splittings have had only one test against measurement (Sakano et al., arXiv:1205.3005)."}, "notes": ["The bands, and so the gap, were made self-consistent with spin–orbit coupling, with no atom moved.", "The crystal has an inversion, which with time reversal keeps every level twofold, so no band's spins are split.", "Coordinates of k are in the reciprocal axes of the conventional cell.", "The remaining notes are on the crystal's structure and ground state.", "The gap of a halide in r²SCAN+rVV10 is typically 25 to 35% too narrow, by our tests."], "values": {"r²SCAN_gap_without_the_coupling_eV": 2.13, "r²SCAN_gap_with_the_coupling_eV": 2.1, "valence_top_at": "near k = (0.07, 0.05, 0.47)", "conduction_bottom_at": "A", "valence_spin_splitting_meV": 0, "valence_spin_splitting_coefficient_α_eV_Å": 0, "conduction_spin_splitting_meV": 0, "conduction_spin_splitting_coefficient_α_eV_Å": 0}, "structure": {"cell": {"a": 4.076, "c": 19.178}, "sites": [["Sn", "1a", 0, 0, 0], ["Ge", "2d", "1/3", "2/3", 0.3374], ["Br", "2c", 0, 0, 0.2556], ["Br", "2d", "1/3", "2/3", 0.0942], ["Br", "2d", "1/3", "2/3", 0.5808]], "relaxed_in": "r²SCAN+rVV10", "starting_structure": "a calculated one from the Open Quantum Materials Database"}, "ground_state": {"method": "r²SCAN+rVV10", "program": "dft", "energy_above_hull_meV_per_atom": 38, "magnetic_order": "none"}, "notes_on_the_results": {"notes": ["Without the coupling, neither edge is a threefold level that lies clear of the other bands, so no split-off energy is given."]}, "run_times": {"this_property": ["r²SCAN single point, 2 runs (9 atoms): 6 s (36 k-points) and 11 s (162 k-points) on 4 vCPUs (Intel Xeon).", "r²SCAN single point with band energies, 3 runs (9 atoms, 36 k-points): from 8 s (bands at 19 k-points) to 10 s (bands at 51 k-points) on 4 vCPUs (Intel Xeon), summing to 27 s.", "r²SCAN+SOC single point with band energies (9 atoms, 36 k-points, with a search for the band edges over many further k-points): 17 s on 16 vCPUs (Intel Xeon).", "Together these used 7.5 vCPU-minutes."]}}